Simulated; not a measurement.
{"material": "amorphous Ge₂₉Te₃₁S₂₄Se₁₆", "family": "selector and phase-change alloys", "design": {"base": "Te", "second": "Se", "second_percent": 16, "third": "S", "third_percent": 24, "fourth": "Ge", "fourth_percent": 29}, "nominal_atomic_percent": {"Ge": 29.0, "S": 24.0, "Se": 16.0, "Te": 31.0}, "method": "One cell of this glass, which learned potentials quenched from the melt and DFT then relaxed. One cell's values scatter about the glass's. The melts were cooled under a load, which was chosen to bring six trial glasses near their measured densities. So fast a quench leaves more disorder than a real glass has, and the composition may really crystallise or unmix. VASP then calculated the cells in r²SCAN+rVV10 at one k-point, without spin. A cell counts as relaxed if no force is over 0.15 eV/Å. A learned potential proposes how the ions follow a strain or a field, and directions in which it slides are pinned. That can leave one cell's modulus a fifth too high. The moduli are Voigt's averages, an upper bound. Neighbours are counted within 0.4 Å of the sum of their covalent radii but not across four-membered rings, and their means are over the atoms. The mean bond length averages each kind of bond's median. The formation energy is from the elements' crystals and molecules, whose runs had their own cutoff and k-meshes, with no correction. The electrons' responses are plain r²SCAN's. The spectrum is of independent electrons on a finer mesh, with the empty bands raised by HSE06's shift. Tauc's line is fitted where α is 100,000 to 400,000 per cm. The index is at 1550 nm, from that spectrum alone. The index leaves out the defects' absorption, below the Tauc gap or under 0.25 eV in r²SCAN. A nearly gapless cell's index can be a fifth from the others'.", "check_against_measurements": {"summary": "Against measurements on chalcogenide films and glasses, this method's mean error, and its root-mean-square error in a change, were: density 3% low and 4% (32 cases, and 1 with no value); Young's modulus 14% low and 20% (32 cases); index 7% high and 11% (18 cases); dielectric constant κ 4% high and 24% (8 cases, and 2 with no value); Tauc gap 22% low and 29% (27 cases). Over amorphous materials of all sorts, they were 1% high and 2% for 50 bond lengths, and 1% high and 13% for 53 coordination numbers. Between like materials the Tauc gap did no better than predicting no change. There were too few cases to judge dielectric constant κ. No formation energy or thermal conductivity was compared.", "properties": {"density": {"bar": "met", "least_change_taken_as_resolved": "10%"}, "Young's modulus": {"bar": "missed, with an error in a change of 20%, against a bar of 13% and 44% for predicting no change", "least_change_taken_as_resolved": "22%"}, "refractive index": {"bar": "missed, with an error in a change of 11%, against a bar of 3.5% and 22% for predicting no change", "least_change_taken_as_resolved": "13%"}, "mean bond length": {"bar": "missed, with an error in a change of 2.7% among films, against a bar of 2% and 22% for predicting no change", "least_change_taken_as_resolved": "4%"}, "mean coordination number": {"bar": "missed, with an error in a change of 13% (15% among films), against a bar of 10% and 69% for predicting no change", "least_change_taken_as_resolved": "17%"}}, "failed": {"Tauc gap, between like materials": "an error in a change of 29%, against a bar of 9% and 24% for predicting no change"}}, "atoms_in_the_cell": {"Ge": 29, "S": 24, "Se": 16, "Te": 31}, "density_g_per_cm3": 4.345, "youngs_modulus_gpa": 17.558, "mean_coordination": 2.6, "mean_bond_length_angstrom": 2.444, "formation_energy_ev_per_atom": -0.128, "static_dielectric_constant": 12.085, "refractive_index": 2.973, "tauc_gap_ev": 0.973, "bulk_modulus_gpa": 14.946, "shear_modulus_gpa": 6.731, "electronic_dielectric_constant": 8.313, "hse06_gap_between_levels_at_gamma_ev": 1.02, "failures": [], "structure_from_the_learned_potential": {"cubic_cell_side_angstrom": 14.449, "positions_angstrom": {"Ge": [[4.46, 5.332, 6.813], [5.943, 2.525, 8.338], [3.824, 14.381, 12.889], [11.635, 8.988, 9.256], [8.827, 8.619, 7.102], [2.228, 5.599, 13.519], [8.624, 4.467, 12.043], [9.17, 11.847, 5.549], [13.383, 4.271, 4.853], [0.302, 0.134, 13.281], [3.219, 5.67, 1.314], [0.66, 7.868, 0.987], [0.365, 0.826, 6.521], [5.099, 7.363, 13.119], [7.224, 11.321, 13.298], [3.076, 13.624, 4.785], [5.546, 9.002, 1.228], [11.334, 11.926, 2.98], [10.922, 0.541, 5.064], [1.694, 6.495, 8.268], [13.35, 11.515, 9.933], [2.417, 3.046, 8.37], [14.359, 12.519, 4.283], [6.684, 0.019, 5.897], [6.226, 7.881, 4.908], [13.02, 9.529, 1.987], [2.346, 2.45, 0.304], [12.008, 13.988, 11.996], [0.969, 9.864, 8.427]], "S": [[3.915, 6.579, 8.553], [1.895, 0.004, 11.766], [1.053, 0.71, 0.858], [9.478, 9.616, 5.203], [13.121, 7.324, 1.86], [14.331, 13.088, 6.456], [12.411, 9.916, 11.184], [13.136, 10.333, 7.929], [3.977, 9.099, 14.059], [1.941, 12.239, 3.392], [0.899, 8.022, 9.676], [4.382, 6.589, 4.957], [4.26, 1.971, 13.741], [1.584, 0.982, 8.391], [5.084, 0.768, 7.282], [6.585, 8.505, 7.054], [1.112, 3.693, 13.344], [2.253, 7.312, 2.433], [0.793, 7.276, 13.304], [7.488, 9.547, 0.258], [0.494, 10.086, 1.008], [6.448, 4.383, 7.099], [9.215, 12.523, 3.383], [3.006, 3.72, 6.315]], "Se": [[11.124, 10.545, 1.063], [12.147, 13.493, 9.664], [12.923, 13.724, 2.798], [9.423, 9.933, 8.974], [2.861, 3.584, 2.343], [0.735, 4.517, 9.171], [11.054, 12.87, 6.462], [4.234, 2.965, 9.92], [13.142, 1.628, 12.36], [13.442, 12.604, 13.329], [1.253, 11.651, 9.958], [3.498, 12.437, 6.793], [7.054, 12.168, 6.528], [9.456, 11.368, 12.483], [3.851, 5.817, 11.859], [1.689, 1.166, 4.607]], "Te": [[5.435, 10.043, 3.601], [5.323, 14.43, 3.639], [9.195, 5.562, 14.342], [12.605, 5.313, 12.385], [9.0, 1.237, 2.177], [8.255, 6.469, 3.922], [10.855, 3.675, 10.881], [11.382, 6.371, 9.386], [12.685, 3.45, 1.703], [8.68, 1.657, 6.278], [12.908, 6.678, 6.054], [7.355, 2.243, 12.193], [1.202, 7.079, 5.782], [6.727, 13.376, 0.354], [8.221, 1.816, 9.364], [4.06, 12.736, 0.448], [5.551, 11.17, 11.249], [6.818, 4.08, 3.803], [12.609, 2.219, 6.705], [10.964, 4.166, 3.69], [10.813, 7.324, 12.937], [5.452, 13.871, 10.929], [7.224, 3.185, 1.227], [7.199, 8.061, 11.769], [11.014, 1.501, 0.402], [9.43, 14.006, 12.52], [5.773, 6.275, 1.06], [2.385, 10.029, 6.269], [7.332, 5.871, 10.215], [12.899, 10.284, 4.525], [9.855, 6.201, 7.029]]}}, "structure_relaxed_by_dft": {"cubic_cell_side_angstrom": 14.571, "positions_angstrom": {"Ge": [[4.382, 5.41, 6.918], [5.933, 2.571, 8.365], [3.832, 14.543, 13.017], [11.701, 9.139, 9.291], [8.862, 8.757, 7.102], [2.34, 5.744, 13.629], [8.624, 4.515, 11.839], [9.111, 12.07, 5.708], [13.878, 3.137, 4.44], [0.286, 0.238, 13.415], [3.221, 5.865, 1.337], [0.626, 8.103, 0.875], [0.514, 0.578, 6.676], [5.255, 7.469, 13.268], [7.288, 11.554, 13.453], [3.159, 13.535, 4.971], [5.642, 9.148, 1.25], [11.235, 11.832, 3.536], [11.152, 0.268, 5.095], [1.599, 6.508, 8.491], [13.429, 11.577, 10.042], [2.41, 3.053, 8.505], [14.514, 12.417, 4.502], [6.701, 14.514, 6.087], [6.211, 7.923, 4.999], [13.125, 9.893, 1.886], [2.367, 2.566, 0.273], [12.14, 14.166, 12.105], [0.97, 9.876, 8.617]], "S": [[3.85, 6.624, 8.684], [1.897, 0.002, 11.916], [1.016, 0.875, 0.867], [9.4, 9.859, 5.225], [13.119, 7.666, 1.534], [0.091, 12.959, 6.695], [12.418, 9.973, 11.267], [13.245, 10.431, 8.03], [4.062, 9.181, 14.209], [2.001, 12.21, 3.576], [0.968, 8.095, 9.955], [4.343, 6.68, 5.05], [4.282, 2.031, 13.831], [1.649, 0.949, 8.58], [5.014, 0.862, 7.26], [6.592, 8.542, 7.124], [1.195, 3.847, 13.418], [2.094, 7.421, 2.44], [0.9, 7.407, 13.346], [7.591, 9.767, 0.295], [0.504, 10.323, 0.797], [6.397, 4.484, 7.202], [9.045, 12.977, 3.675], [2.911, 3.793, 6.432]], "Se": [[11.209, 10.967, 1.172], [12.197, 13.547, 9.796], [13.042, 13.816, 3.29], [9.506, 10.052, 9.0], [2.956, 3.708, 2.296], [0.753, 4.487, 9.443], [11.12, 12.877, 6.636], [4.277, 2.992, 10.015], [13.289, 1.696, 12.343], [13.524, 12.834, 13.529], [1.199, 11.681, 10.177], [3.62, 12.349, 7.021], [7.191, 12.375, 7.043], [9.498, 11.655, 12.539], [4.052, 5.875, 12.018], [1.889, 1.026, 4.822]], "Te": [[5.483, 10.099, 3.662], [5.458, 14.113, 3.817], [9.096, 5.533, 14.174], [12.611, 5.292, 12.381], [9.159, 1.353, 2.057], [8.236, 6.555, 3.959], [10.926, 3.729, 10.778], [11.752, 6.616, 9.052], [12.3, 4.207, 1.209], [8.679, 1.583, 6.267], [13.251, 5.675, 5.033], [7.296, 2.35, 12.088], [0.939, 7.242, 6.145], [6.784, 13.614, 0.386], [8.215, 1.788, 9.282], [4.119, 12.937, 0.479], [5.523, 11.32, 11.486], [6.843, 4.134, 3.888], [12.877, 1.901, 6.751], [11.339, 3.788, 3.766], [10.802, 7.288, 12.898], [5.405, 13.987, 11.009], [7.101, 3.078, 1.381], [7.333, 8.219, 11.888], [11.117, 1.806, 0.23], [9.566, 14.279, 12.611], [5.858, 6.446, 1.141], [2.534, 10.016, 6.56], [7.365, 6.146, 10.148], [13.62, 9.964, 4.467], [10.201, 6.559, 6.732]]}}, "run_times": ["melt and quench on a learned NEP in LAMMPS, and an anneal on PET-MAD-S 1.6, 6 runs (100 atoms): 1,011 to 1,355 s each on 4 vCPUs (AMD EPYC).", "r²SCAN+rVV10 relaxation in VASP, 6 runs (100 atoms): 578 to 1,935 s each on 16 vCPUs (AMD EPYC, Intel Xeon).", "r²SCAN response to a field in VASP, 4 runs (100 atoms): 1,697 to 4,434 s each on 16 vCPUs (AMD EPYC, Intel Xeon).", "r²SCAN+rVV10 force constants in VASP, 4 runs (100 atoms): 757 to 960 s each on 16 vCPUs (AMD EPYC).", "r²SCAN+rVV10 elastic constants in VASP, 6 runs (100 atoms): 907 to 1,813 s each on 16 vCPUs (AMD EPYC, Intel Xeon).", "HSE06 levels in VASP, 4 runs (100 atoms): 166 to 234 s each on 16 vCPUs (AMD EPYC).", "r²SCAN optical spectrum in VASP, 4 runs (100 atoms): 452 to 851 s each on 16 vCPUs (AMD EPYC, Intel Xeon)."]}